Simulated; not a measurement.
{"property": "migration barrier, by several methods", "host": "Y2O3", "host_structure": "bixbyite", "defect": "interstitial Cl", "charge": 1, "unpaired_electrons": 0, "definition": "The highest point of the lowest path that was found on which the guest can travel without end in at least one direction, counted from the defect's lowest form (a form is a relaxed local minimum), at a fixed charge and spin. As for diffusion in equilibrium, the path needn't pass through that form, though a guest that starts there has to get out of it first. The guest may take a host atom's site while that atom stays beside it (within 3.3 Å for the lowest form, unless the path has a lower one, and about 4.7 Å on the way, or 0.3 Å more in the larger cell). It leaves out the energy to form the defect, and any trapping at others. That path is r²SCAN's, for travel in all three dimensions. A rough first look in r²SCAN tried the charges +1 and −1. This one was taken as the lowest of those over part of the gap. It needn't be the stable one at a given Fermi level.", "in_every_method": "The structures are r²SCAN's, in fixed supercells on the host's r²SCAN lattice, and the other methods' values are at those. A method shares the doubts of those that it builds on. There is no zero-point, thermal or spin–orbit term, and the two functionals have no added dispersion term. The values are for supercells with no spin polarisation, and a state with opposite moments on two parts of the defect can be lower. A charged cell has a uniform background, and no correction, which would nearly cancel in a barrier.", "check_against_measurements": "The only measured barriers of interstitials in oxides were of H, Li and He in TiO₂, SnO₂ and In₂O₃. The methods agreed far better with each other than with those. The search can miss a lower form or path, which no later method would mend, and a measured barrier can include trapping or be along a harder direction.", "methods": [{"method": "r²SCAN", "program": "dft", "how": "Plane-wave PAW DFT, on the host's r²SCAN lattice, with the supercell fixed and all atoms free. Forms were relaxed from many starts and joined by climbing-image elastic bands, in r²SCAN at 420 eV, in 80 sites with one mean-value k-point. The search then went on from its low forms and hops in 320 sites with the Γ point. In all it took 244 relaxations and 161 bands in r²SCAN. r²SCAN's barrier is from single points on the deciding structures, at 520 eV with one mean-value k-point. Those runs were made earlier, and aren't among the times below.", "known_error": "It missed 5 measured barriers in oxides by 0.42 eV on average (at worst 1.16 too low).", "barrier_eV": 1.58}, {"method": "HSE06", "program": "dft", "how": "r²SCAN's value, plus the change from r²SCAN to HSE06 in self-consistent single points, in 80 sites at 520 eV with one mean-value k-point.", "known_error": "It missed 5 measured barriers in oxides by 0.44 eV on average (at worst 1.17 too low).", "barrier_eV": 1.69}, {"method": "RPA+ on r²SCAN's orbitals", "program": "dft", "how": "r²SCAN's value, plus the change from r²SCAN to exact exchange with random-phase correlation and a local short-range correction, evaluated once on r²SCAN's orbitals. That is for the whole cell of 80 sites at 500 eV, without the cores' correlation, at the one k-point (½, ½, 0).", "known_error": "It missed 5 measured barriers in oxides by 0.47 eV on average (at worst 1.16 too low). Another k-point moved its change by up to 0.24 eV in a test with a small gap, and by 0.03 or less in four others.", "barrier_eV": 1.77, "each_run_with_its_scf": ["13.9 minutes on 32 vCPUs, with 19 GiB", "16.4 minutes on 32 vCPUs, with 19 GiB"]}, {"method": "RPA+ on HSE06's orbitals", "program": "dft", "how": "HSE06's value, plus the change from HSE06 to exact exchange with random-phase correlation and a local short-range correction, evaluated once on HSE06's orbitals. That is for the whole cell of 80 sites at 500 eV, without the cores' correlation, at the one k-point (½, ½, 0).", "known_error": "It missed 5 measured barriers in oxides by 0.47 eV on average (at worst 1.16 too low). Other k-points moved its change by up to 0.05 eV in five hops in Si and Ge.", "barrier_eV": 1.74, "each_run_with_its_scf": ["18.0 minutes on 32 vCPUs, with 22 GiB", "21.9 minutes on 32 vCPUs, with 22 GiB"]}, {"method": "CCSD(T) embedded in RPA+", "program": "dft", "how": "The value in RPA+ on HSE06's orbitals, plus the change when coupled cluster with singles, doubles and perturbative triples replaces it for 78 electrons on and around 1 Cl, 3 O and 6 Y, in the same cell and at the same k-point. It keeps about 8 to 11 virtual natural orbitals for each occupied one, with an MP2 correction for more. The rest of the crystal stays in RPA+.", "known_error": "It missed 5 measured barriers in oxides by 0.46 eV on average (at worst 1.13 too low). A larger region or more virtual orbitals moved it by up to 0.03 eV in five simple closed-shell hops.", "barrier_eV": 1.7, "each_run_with_its_scf_and_rpa": ["81.2 minutes on 60 vCPUs, with 44 GiB", "107.7 minutes on 60 vCPUs, with 44 GiB"]}], "warnings_in_those_runs": {"correlation_precision": "With these settings, the correlated method runs partly below double precision."}, "structures": {"about": "r²SCAN's places in the smaller cell, in Å, of the atoms near the change, at the minimum and then at the saddle, where like atoms are paired by nearness. The saddle needn't lie beside the minimum, so the arrows needn't show a single hop, and an atom's periodic image may be nearer to the guest than the place that is shown. A star marks CCSD(T)'s region.", "unit_cell_ang": [[10.609, 0.0, 0.0], [0.0, 10.609, 0.0], [0.0, 0.0, 10.609]], "supercell_ang": [[0.0, 10.609, 0.0], [10.609, 0.0, 0.0], [0.0, 0.0, -10.609]], "atoms": ["Cl* 0.00 0.00 0.00 → -0.34 0.74 0.47", "O* -2.59 1.11 -0.59 → 0.17 -0.75 -0.13", "O* -1.67 2.24 -0.37 → -2.21 2.04 -0.16", "Y* -0.67 -2.03 1.47 → -0.64 -2.06 1.46", "Y* -1.02 0.89 -2.15 → -1.03 0.89 -1.96", "Y* -3.67 0.80 1.36 → -3.59 0.84 1.28", "Y* 1.80 -1.54 -1.43 → 1.83 -1.57 -1.44", "Y* -3.56 3.14 -1.39 → -3.62 3.18 -1.38", "O* 0.67 -3.03 -0.16 → 0.72 -3.15 -0.19", "Y* 1.96 0.85 1.49 → 2.02 0.79 1.49", "O 0.44 2.33 2.36 → 0.42 2.39 2.40", "O -4.67 -0.57 -0.20 → -4.59 -0.55 -0.22", "O -2.59 -0.62 -2.70 → -2.56 -0.55 -2.58", "O -4.93 2.35 0.25 → -4.98 2.31 0.23", "O 0.37 -0.69 -3.00 → 0.36 -0.66 -2.97", "O 0.70 -0.60 2.79 → 0.72 -0.60 2.77", "O -2.25 2.37 -3.17 → -2.22 2.34 -3.05", "O 3.07 -0.68 0.24 → 3.13 -0.69 0.22", "O -2.22 -0.69 2.35 → -2.21 -0.71 2.35", "Y -1.16 3.60 1.36 → -1.26 3.56 1.30", "Y -0.90 0.82 3.57 → -0.89 0.83 3.59"]}, "run_times": ["r²SCAN single point, in the DFT code, 2 runs (81 atoms): 11 s each on 16 vCPUs (AMD EPYC).", "HSE06 single point, in the DFT code, 2 runs (81 atoms): 33 to 47 s each on 16 vCPUs (AMD EPYC).", "RPA+ single point on r²SCAN's orbitals, in the DFT code, 2 runs (81 atoms): 835 to 983 s each on 32 vCPUs (AMD EPYC).", "RPA+ single point on HSE06's orbitals, in the DFT code, 2 runs (81 atoms): 1,081 to 1,313 s each on 32 vCPUs (AMD EPYC).", "CCSD(T) within RPA+ single point on HSE06's orbitals, in the DFT code, 2 runs (81 atoms): 4,870 to 6,464 s each on 60 vCPUs (Intel Xeon)."]}